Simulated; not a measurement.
{"fragment": "B", "formula": "B", "covered_by": "B*, 37 in the cell, or 23.5 a nm²", "face": "Rh(111)", "about": "Part of a network of reactions for the thermal atomic layer deposition of Rh on itself. The slab was cut from the crystal at rev-vdW-DF2's lattice (a = 3.811 Å), and is 6.6 Å thick, with its lowest 50% of atoms held. In rev-vdW-DF2's tests of this slab with Cl, CO and an adatom, a finer k-mesh than the energies' moved an energy of adsorption by up to 0.01 eV (0.6%), a wider cell (where the site was the same) by 0.04 eV (2.1%), and more held layers by 0.06 eV (3.0%), where the percentages are of those energies' mean size. The clean slab has no moment in rev-vdW-DF2, but r²SCAN+rVV10 has a magnetic state that is 3 meV an atom lower, which isn't used.", "method": "Plane-wave PAW DFT in our DFT code. rev-vdW-DF2 made the structures and vibrations, from starts that learned potentials proposed, and r²SCAN+rVV10, optB88-vdW and RPBE are single points on those structures. optB88-vdW is close kin to rev-vdW-DF2, so their agreement shows little. RPBE has no dispersion, so it binds large fragments too weakly, to the slab and to each other. A star marks what is adsorbed. Energies are electronic, with no zero-point energy unless they say so. PET-MAD ran with D3 dispersion. The slab is Rh100, with its lowest 50 atoms held, in a cell of 1.57 nm² by 22.5 Å, with a dipole correction. Its k-mesh is 2×2 shifted for structures and 3×3 for energies, which are extrapolated from a Gaussian smearing of 0.2 eV. Each energy had a search for lower electronic states. rev-vdW-DF2's also tested for a magnet, and the other methods have spin only where it found one. In a bond or a structure the slab's atoms are marked (s) and the layer's (l), and z is from the slab's highest atom under the layer alone. Atoms count as bonded within 1.22 times the sum of their covalent radii plus 0.1 Å, and hollows of different stacking aren't told apart. Wavenumbers are with the slab held still, so by the reduced mass the stretch of a bond to one of its atoms is too low, by up to about half where that atom is much the lighter. The layer is held still too, so the stretch of a heavy atom's bond to one of its light atoms can be several times too low. The layer serves as the surface. Its atoms stay near their places in the lowest arrangement found in which all touch the slab, and none of the slab's moves by over about 1.8 Å. Each energy is taken against that layer alone. Whatever the equation names is added to the whole layer. Whether such a layer would form, or last at a process's temperature, isn't tested here.", "the_layer_alone_in_rev-vdW-DF2": {"copies_by_their_bonds": {"B to 3 Rh": 19, "B to 2 Rh": 11, "B to 1 Rh": 7}, "contacts_of_bonding_length_between_copies": {"B–B": 61}}, "known_errors": ["Against 9 binding energies of H, O and small molecules on Ru, Rh and Ir, derived from measurements, the mean absolute error was 0.33 eV (29% of the mean size) in rev-vdW-DF2, 0.49 (43%) in r²SCAN+rVV10, 0.33 (29%) in optB88-vdW and 0.29 (25%) in RPBE. In rev-vdW-DF2, all of them were too strong. RPBE's error is mostly that of NH₃ and two alkanes, which it binds too weakly or not at all. In rev-vdW-DF2, 7 differences between them of over 0.2 eV (0.61 on average) were 25% off, and 100% had the right sign. So rev-vdW-DF2 missed our pass mark (0.2 eV and 25%, with differences under 50% off and 85% right in sign). Trends between faces are barely tested. No measured case had a halogen, a precursor or a large ligand, or was on Mo or a compound.", "No measured case had B, Si, P, a bare cluster or a C–C scission, and the error in an energy of formation grows with each atom.", "That check is of clean faces. Among spectators only two values were checked, water's binding among O on Ru and CO's barrier to burning among O on Rh (with 0.44 of a layer, against the measured 0.5), and the mean absolute error was 0.18 eV (20% of the mean size) in rev-vdW-DF2, 0.33 (37%) in r²SCAN+rVV10, 0.18 (21%) in optB88-vdW and 0.27 (30%) in RPBE. These are too few for a pass.", "A lower arrangement may exist. A fragment that is no step's reactant has seldom had such a start.", "Of 161 random states and tops on covered faces, a search twice as long from another seed found one lower by over 0.1 eV for 29 (18%), by 1.12 eV at most, and only a higher one for 25. It found one for 1 of the 2 that had none.", "In 14 random cases with no spin in the narrower cells, VASP's r²SCAN+rVV10 gave the saddles' heights over their two ends within 0.008 eV of this program's on average (1.0% of their mean size), and 0.04 eV at worst."], "search": "The learned potential PET-MAD relaxed 32 starts. Another learned potential relaxed the lowest again, with more starts. DFT relaxed 3 of the proposed structures.", "reaction": "BH3(g) → B* + 1.5 H2(g)", "its_energy_eV": {"covered": {"rev-vdW-DF2": -1.53, "r²SCAN+rVV10": -1.49, "optB88-vdW": -1.37, "RPBE": -1.3, "range": "0.23 eV, 16% of their mean size (0.16 eV without RPBE)", "signs": "agree"}, "clean": {"rev-vdW-DF2": -1.29, "r²SCAN+rVV10": -1.44, "optB88-vdW": -1.14, "RPBE": -0.96}}, "rise_from_the_clean_face_eV": {"rev-vdW-DF2": -0.24, "r²SCAN+rVV10": -0.05, "optB88-vdW": -0.23, "RPBE": -0.35, "range": "0.30 eV, 138% of their mean size (0.19 eV without RPBE)", "signs": "agree"}, "in_rev-vdW-DF2": {"bonded": "B to 4 B and 2 Rh", "bonded_on_the_clean_face": "B to 3 Rh", "bonds_to_the_slab_Å": {"B1–B(l)": [1.6, 1.65, 1.73, 1.9], "B1–Rh(s)": [2.22, 2.5]}, "bader_charge_e": -0.09, "work_function_eV": {"the_layer_alone": 5.3, "with_it": 5.28}, "structure_Å": "B1 0.00 0.00 1.65; Rh(s) -0.37 1.89 0.06; Rh(s) 1.00 -0.39 -0.29; B(l) -1.71 0.81 1.47; B(l) -0.01 -1.73 1.52; B(l) -1.42 -0.83 1.82; B(l) 1.21 1.03 1.47"}, "notes": ["Some of the clean face's values are from a cell of another width."], "doubts": ["Some of these results are doubtful; see the notes after them."], "notes_on_the_results": {"doubts": ["B* moves distant atoms of the slab or the layer by up to 0.74 Å, so its energy may include a change of the face itself."]}, "run_times": ["a search for a fragment's layers with the learned potential PET-MAD (137 atoms): 9,647 s on 16 vCPUs (Intel Xeon).", "anneals by molecular dynamics, and relaxations with a learned potential, and not DFT (137 atoms): 132 s on one shared H100.", "relaxations with a learned potential, and not DFT, 2 runs (137 to 138 atoms): 2 to 12 s each on one shared H100.", "rev-vdW-DF2 relaxation of a slab in our DFT code, 8 runs (137 to 138 atoms): 194 to 739 s each on 16 vCPUs (AMD EPYC, Intel Xeon).", "rev-vdW-DF2 single point on a slab in our DFT code, with a search for lower electronic states, 3 runs (137 to 138 atoms): 95 to 3,332 s each on 16 vCPUs (AMD EPYC, Intel Xeon).", "a search for a fragment's poses with the learned potential PET-MAD (138 atoms): 173 s on 16 vCPUs (AMD EPYC).", "r²SCAN+rVV10 single point on a slab in our DFT code, with a search for lower electronic states, 2 runs (137 to 138 atoms): 288 to 372 s each on 16 vCPUs (AMD EPYC).", "optB88-vdW single point on a slab in our DFT code, with a search for lower electronic states, 2 runs (137 to 138 atoms): 110 to 141 s each on 16 vCPUs (AMD EPYC).", "RPBE single point on a slab in our DFT code, with a search for lower electronic states, 2 runs (137 to 138 atoms): 80 to 90 s each on 16 vCPUs (AMD EPYC).", "rev-vdW-DF2 force constants of an adsorbate by finite differences in our DFT code (138 atoms): 184 s on 16 vCPUs (AMD EPYC)."]}